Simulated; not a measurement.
{"formula": "TiAs2O7", "space_group": "C2/c", "property": "point defect", "of": {"defect": "V on Ti's site"}, "method": {"name": "r²SCAN supercell at one k-point, searched from several starting structures in PBEsol, relaxed in VASP, given its energies by single points in our DFT code, corrected for its size, and set against HSE06's band edges", "program": "VASP 6.6.1 for the supercells' structures, with our DFT code for their energies, our DFT code for the band edges and the permittivity, and pydefect 0.10.1 for the correction", "known_error": "Twenty-nine levels of Ti to Cu, nearly all in tetrahedral semiconductors, were 0.2 eV from measured ones on average, but both in gaps of over 3.5 eV were 0.8 too high; formation energies were 0.5 eV off for Schottky and Frenkel pairs, nearly all in halides, and a like calculation of neutral oxygen vacancies was 0.8 eV off. All those tests but the oxygen vacancies' had VASP's energies for the supercells, and not our DFT code's. The cells weren't relaxed again in our DFT code, which would usually change the energies only slightly. A capture's relaxation and emission peak are more sensitive to that."}, "notes": ["Charges from +1 to −3 were calculated, in a supercell of 80 atoms whose images lie 10.3 Å apart. There, at one mean-value k-point, away from Γ, VASP relaxed 26 defect structures with PBEsol, and then, with r²SCAN, the best at each charge that the defect held. A relaxation stops, often at its first step in the second functional, once it is predicted to gain under 4 meV more in the first or 8 meV in the second, and that gain is counted. One that runs out of steps may have up to 50 meV left. The size correction (after Kumagai and Oba) uses a static permittivity of 14 to 21 by axis.", "The remaining notes are on the crystal's structure and ground state.", "In a wide-gap oxide of Ti, V, Nb, Ta, Mo or W, the gap in r²SCAN is typically 0 to 15% below the measured edge of absorption, by our tests."], "caution": "Some of these results are doubtful; see the notes after them.", "structure": {"cell": {"a": 6.903, "b": 7.973, "c": 9.459, "beta": 103.96}, "sites": [["Ti", "4a", 0, 0, 0], ["As", "8f", 0.1945, 0.3664, 0.1988], ["O", "4e", 0, 0.4716, 0.25], ["O", "8f", 0.1059, 0.1817, 0.13], ["O", "8f", 0.1296, 0.1607, 0.6466], ["O", "8f", 0.2408, 0.0086, 0.9228]], "relaxed_in": "r²SCAN", "starting_structure": "a measured one from the Crystallography Open Database"}, "values": {"host_band_gap_eV": 4.58, "stable_charges": [1, 0, -1, -3], "transition_levels": [{"charges": "+1/0", "above_valence_band_eV": 2.27, "below_conduction_band_eV": 2.31}, {"charges": "0/-1", "above_valence_band_eV": 3.31, "below_conduction_band_eV": 1.27}, {"charges": "-1/-3", "above_valence_band_eV": 4.48, "below_conduction_band_eV": 0.11}], "formation_energy_with_fermi_level_at_valence_band_top_eV": {"+1": -1.93, "0": 0.34, "-1": 3.65, "-2": 8.4, "-3": 12.6}, "formation_energy_with_fermi_level_in_mid_gap_eV": 0.34, "growth_for_these_energies": {"favours_the_defect": "most", "chemical_potentials_from_elements_at_0_K_eV": {"V": -5.98, "Ti": -8.17}, "in_equilibrium_with": ["solid AsO₂ from the Materials Project", "solid VO(AsO₄) from the Materials Project"]}, "unpaired_electrons": {"+1": 0, "0": 1, "-1": 2, "-3": 0}, "capture_of_a_carrier": {"charge_before": 1, "captures": "electron", "zero_phonon_line_eV": 2.31, "relaxation_energy_eV": 0.75, "mean_phonon_energy_meV": 96, "huang_rhys_factor": 7.8, "classical_barrier_to_nonradiative_capture_eV": 0.81, "emission_peak_if_radiative_eV": 1.56, "emission_width_at_300_K_eV": 0.65}}, "ground_state": {"method": "r²SCAN", "program": "our DFT code", "energy_above_hull_meV_per_atom": 0, "magnetic_order": "none"}, "notes_on_the_results": {"notes": ["Aligned by the mean electrostatic potential, HSE06's valence-band top lies 0.79 eV below r²SCAN's, and its conduction-band bottom 0.54 eV above r²SCAN's, whose gap is 3.26 eV with the supercell's settings. Unless it is said below, a deep level stays put while those edges move, so its depth changes by that edge's shift.", "The formation energies and levels are from single points in our DFT code with r²SCAN, at the same k-point, on the structures that VASP relaxed: the perfect cell's and the defect's at charges of +1, 0, −1, −2 and −3. The elements' energies are our DFT code's too, as the chemical potentials are. The structures, the spins, the orbitals that decide which states count and the relaxation that follows a capture are VASP's. So are r²SCAN's own gap and band edges above, and the energy by which the perfect crystal traps a carrier, which therefore compares only roughly with the energies here.", "The level (−1/−3) takes more than one electron at once (negative U), and there the charge −2 lies 0.28 eV higher.", "At a charge of +1, it has 6 O at 1.85 to 1.91 Å, where Ti had 6 O at 1.93 to 1.97 Å. At a charge of 0, with one unpaired electron and 88% of the atoms' spin on one V, it has 6 O at 1.93 Å, where Ti had 6 O at 1.93 to 1.97 Å. At a charge of −1, with two unpaired electrons and 89% of the atoms' spin on one V, it has 6 O at 1.95 to 2.00 Å, where Ti had 6 O at 1.93 to 1.97 Å. At a charge of −3, it has 6 O at 1.65 to 2.16 Å, where Ti had 6 O at 1.93 to 1.97 Å, and lies 0.3 Å off the site, and 2 O atoms have moved 0.8 to 1.0 Å off their sites.", "At a charge of +1 the defect can capture an electron from the conduction-band bottom, which frees 2.31 eV. The atoms then move, by 1.7 amu^½ Å in mass-weighted distance, and give 0.75 eV to phonons, so the emission peaks at 1.56 eV. Of that relaxation, 0.35 eV is the correction for the cell's size, mostly for the ions' polarisation beyond it. The motion and its forces are only those within the cell. By the forces that set off that motion, the phonons' mean energy is 96 meV, and so the Huang–Rhys factor is 7.8. That makes the band 0.63 eV wide at half its height in the cold, and 0.65 eV at 300 K. The two states' parabolas cross 0.81 eV up, which is the classical barrier to capture without light. Any error in HSE06's gap passes into these energies. Stiff modes rule the phonons' mean energy, so the Huang–Rhys factor is a lower bound. This isn't the light of a transition within V's own d or f shells, which wasn't calculated. The electron is taken from its band's edge, though by this method it first traps itself in this crystal, by 0.45 eV, which would lower the zero-phonon line by as much. In our tests in GaN, this method's emission peaks were 0.15 to 0.9 eV too low.", "At a charge of −3 at least one starting structure didn't settle, or rearranged the whole cell, and is left out. Where V has a partly filled d or f shell, its levels are less sure, since r²SCAN misplaces such a shell. That near the conduction-band bottom, and at so high a charge, (−1/−3) may not lie in the gap at all, given the error of the correction for the cell's size.", "O₂ is taken as no richer than at 1000 K and 1 bar, and all else is at 0 K. With the Fermi level less than 1.93 eV above the valence-band top, or less than 0.94 eV below the conduction-band bottom, its energy is below zero, so it would form until it had pushed the Fermi level back.", "The level (−1/−3) lies inside r²SCAN's own conduction band, and would leave the gap if it moved with that edge to HSE06's. By this method, the last electron at a charge of −3 is bound hardly more deeply, if at all, than one that traps itself in the perfect crystal, which gains 0.45 eV with its self-interaction avoided. So it may belong or pass to the host, and that charge may not be stable. Only the nearest neighbours are listed, so longer bonds may be left out. In such a compound of Ti, HSE06's gap may be too wide as well as too narrow, and the levels' depths err with it. The edges' error also passes into the formation energies of charged states, and of those with a shallow or localised carrier.", "Another form of this crystal is 5 meV per atom lower, so this one may be unstable to a distortion that this supercell can't hold."]}, "run_times": {"this_property": ["Our DFT code, r²SCAN single point, 7 runs: from 10 s (20 atoms, 45 k-points) to 2.4 min (80 atoms, 1 k-point, spin-polarised) on 4 vCPUs, summing to 8.9 min.", "Our DFT code, HSE06 single point with band energies (20 atoms, 30 k-points, bands at 3 k-points): 74 s on 16 vCPUs (AMD EPYC).", "Our DFT code, r²SCAN single point with band energies (20 atoms, 75 k-points, bands at 4 k-points): 29 s on 4 vCPUs (AMD EPYC).", "Our DFT code, r²SCAN DFPT Γ-point phonons, permittivity and Born charges with their ground state (20 atoms, 45 k-points, further k-points of its own for the field's response): 58 s on 16 vCPUs (AMD EPYC).", "pydefect, finite-size charge corrections, 26 runs: 2 to 5 s each on 4 vCPUs (AMD EPYC), summing to 75 s.", "Its runs, timed or not, include those on the perfect crystal, and any on an element, but not those behind its hull of competing phases."]}}